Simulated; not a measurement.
{"formula": "CsCuBrF2", "space_group": "Cmcm", "property": "band gap", "method": {"name": "HSE06, without phonons or spin–orbit coupling", "program": "dft", "known_error": "In our tests on 44 magnetic insulators of 3d metals, HSE06 missed the measured gap, mostly an edge of absorption, by 0.7 eV on average, and was usually too wide."}, "notes": ["Excitations within a partly filled d shell can absorb light far below this gap.", "Coordinates of k are in the reciprocal axes of the conventional cell.", "The remaining notes are on the crystal's structure and ground state.", "r²SCAN can choose the wrong magnetic order, or give one to a crystal that really has none."], "structure": {"cell": {"a": 4.006, "b": 13.894, "c": 7.802}, "sites": [["Cs", "4c", 0, 0.2679, 0.25], ["Cu", "4a", 0, 0, 0], ["Br", "4c", 0, 0.5287, 0.25], ["F", "8f", 0, 0.1282, 0.5388]], "relaxed_in": "r²SCAN", "starting_structure": "a calculated one from the Alexandria database"}, "values": {"band_gap_eV": 2.65, "gap_type": "direct", "valence_top_at": "zone-boundary point k = (0.5, 0.5, 0)", "conduction_bottom_at": "zone-boundary point k = (0.5, 0.5, 0)", "least_direct_gap_eV": 2.65, "sizes_of_the_largest_moments_within_atomic_spheres_μB": {"Cu": 0.72}}, "ground_state": {"method": "r²SCAN", "program": "dft", "energy_above_hull_meV_per_atom": 53, "band_gap_eV": 0.82, "magnetic_order": "antiferromagnetic"}, "run_times": {"this_property": ["HSE06 single point with band energies (10 atoms, 45 k-points, bands at 7 k-points, spin-polarised): 55 s on 16 vCPUs (Intel Xeon)."]}}